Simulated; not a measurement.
{"material": "amorphous C₄₅N₂₃Si₁₇H₁₅ at 3.127 g/cm³", "family": "covalent amorphous films", "design": {"base": "C", "second": "N", "second_percent": 23, "third": "Si", "third_percent": 17, "fourth": "H", "fourth_percent": 15, "packing": 104}, "nominal_atomic_percent": {"C": 45.0, "H": 15.0, "N": 23.0, "Si": 17.0}, "method": "One cell of this glass, which learned potentials quenched from the melt and DFT then relaxed. One cell's values scatter about the glass's. Springs hindered gas molecules from forming while it was hot, and where there is Si they also hinder any O from bonding to C or H. The density is an input. So fast a quench leaves far more dangling bonds than a real film has, and the composition may really crystallise or unmix. VASP then calculated the cells in r²SCAN+rVV10 at one k-point, without spin. A cell counts as relaxed if no force is over 0.15 eV/Å. A learned potential proposes how the ions follow a strain or a field, and directions in which it slides are pinned. That can leave one cell's modulus a fifth too high. The moduli are Voigt's averages, an upper bound. Neighbours are counted within 0.4 Å of the sum of their covalent radii but not across four-membered rings, and their means are over the atoms other than hydrogen. The mean bond length averages each kind of bond's median, and leaves out bonds to hydrogen. The formation energy is from the elements' crystals and molecules, whose runs had their own cutoff and k-meshes, with no correction. The electrons' responses are plain r²SCAN's. The spectrum is of independent electrons on a finer mesh, with the empty bands raised by HSE06's shift. The index is at 633 nm, from ε∞ in a finite field, with that spectrum's dispersion. A defect's absorption can pull a cell's index below √ε∞.", "check_against_measurements": {"summary": "Against measurements on deposited films, at their measured densities, this method's mean error, and its root-mean-square error in a change, were: Young's modulus 15% high and 31% (9 cases, and 4 with no value); index 31% high and 76% (10 cases, and 7 with no value); dielectric constant κ 4% low and 23% (13 cases, and 1 with no value). Over amorphous materials of all sorts, they were 1% high and 2% for 50 bond lengths, and 1% high and 13% for 53 coordination numbers. The index did no better than predicting no change. No formation energy or thermal conductivity was compared.", "properties": {"Young's modulus": {"bar": "missed, with an error in a change of 31%, against a bar of 22% and 143% for predicting no change", "least_change_taken_as_resolved": "37%"}, "dielectric constant κ": {"bar": "missed, with an error in a change of 23%, against a bar of 15% and 40% for predicting no change", "least_change_taken_as_resolved": "27%"}, "mean bond length": {"bar": "missed, with an error in a change of 2.7% among films, against a bar of 2% and 22% for predicting no change", "least_change_taken_as_resolved": "4%"}, "mean coordination number": {"bar": "missed, with an error in a change of 13% (15% among films), against a bar of 10% and 69% for predicting no change", "least_change_taken_as_resolved": "17%"}}, "failed": {"refractive index": "an error in a change of 76%, against a bar of 3.5% and 18% for predicting no change"}}, "caution": "Some of these results are doubtful; see the notes after them.", "atoms_in_the_cell": {"C": 50, "H": 16, "N": 26, "Si": 19}, "density_g_per_cm3": 3.127, "youngs_modulus_gpa": 387.037, "mean_coordination": 3.642, "mean_bond_length_angstrom": 1.62, "formation_energy_ev_per_atom": -0.089, "pressure_gpa": 18.39, "bulk_modulus_gpa": 266.871, "shear_modulus_gpa": 153.795, "failures": [], "structure_from_the_learned_potential": {"cubic_cell_side_angstrom": 9.3, "positions_angstrom": {"C": [[1.257, 8.538, 4.427], [0.842, 8.673, 0.071], [4.817, 7.038, 6.148], [0.269, 5.314, 8.357], [9.166, 6.775, 1.481], [8.453, 3.32, 1.47], [6.619, 4.623, 0.425], [1.217, 7.358, 7.169], [9.021, 6.983, 3.727], [1.065, 8.643, 2.868], [5.93, 7.531, 2.797], [4.421, 7.653, 0.902], [5.563, 6.566, 3.883], [8.027, 6.067, 3.421], [3.646, 7.048, 6.939], [9.22, 0.508, 2.229], [0.373, 7.418, 2.55], [8.164, 7.345, 8.53], [5.526, 6.953, 0.227], [1.354, 5.487, 5.603], [6.707, 7.744, 8.948], [0.675, 8.673, 7.705], [0.41, 6.63, 6.044], [0.3, 7.474, 4.841], [2.245, 8.688, 0.732], [3.64, 8.041, 4.288], [5.978, 6.426, 6.538], [3.684, 8.777, 2.976], [7.712, 4.606, 1.384], [7.183, 6.584, 5.727], [3.582, 6.049, 8.035], [5.475, 5.534, 0.674], [4.869, 8.402, 2.1], [2.521, 6.333, 9.085], [2.331, 9.146, 2.213], [4.943, 5.963, 8.655], [5.854, 5.444, 7.584], [8.356, 5.914, 6.392], [2.534, 8.137, 5.091], [8.175, 5.779, 2.04], [0.159, 0.563, 0.7], [1.138, 6.534, 8.474], [9.078, 3.043, 2.819], [4.751, 7.387, 4.803], [6.881, 5.929, 4.389], [2.517, 7.61, 6.432], [8.234, 5.87, 7.911], [7.098, 4.884, 8.22], [0.146, 7.324, 0.13], [3.109, 7.522, 0.528]], "H": [[6.331, 7.794, 7.908], [0.612, 4.545, 7.678], [0.157, 4.888, 0.035], [3.836, 8.978, 8.138], [7.795, 2.502, 1.201], [3.967, 0.406, 3.431], [7.359, 7.65, 5.572], [6.628, 8.164, 3.345], [9.248, 3.26, 0.718], [2.077, 5.842, 4.892], [6.54, 7.069, 2.039], [1.906, 5.168, 6.476], [2.746, 0.191, 0.225], [4.809, 5.352, 1.506], [0.795, 1.426, 0.499], [8.509, 0.755, 0.231]], "N": [[8.505, 2.067, 7.392], [1.114, 0.464, 6.876], [6.226, 0.333, 6.689], [2.36, 5.178, 0.605], [1.255, 2.568, 5.503], [2.381, 2.992, 1.471], [0.498, 1.681, 2.947], [8.315, 4.486, 5.933], [8.535, 8.467, 7.619], [4.177, 0.563, 8.519], [3.827, 1.705, 6.168], [3.302, 2.245, 3.643], [6.397, 2.258, 8.419], [6.677, 9.101, 0.119], [8.35, 0.599, 5.169], [5.415, 1.916, 1.562], [5.794, 1.221, 4.096], [5.503, 3.917, 3.443], [7.791, 0.499, 2.519], [3.785, 4.309, 5.512], [0.713, 4.048, 3.221], [8.079, 2.979, 3.878], [4.192, 3.374, 8.565], [3.032, 5.508, 3.122], [6.287, 3.059, 5.922], [1.995, 2.642, 8.148]], "Si": [[5.642, 3.057, 0.31], [0.812, 2.082, 7.191], [6.243, 0.349, 1.664], [3.501, 1.892, 7.797], [4.95, 2.39, 3.127], [0.721, 0.809, 5.15], [0.383, 4.098, 4.928], [4.3, 4.546, 7.104], [3.01, 2.829, 5.181], [7.328, 3.286, 7.27], [5.852, 0.704, 8.294], [4.375, 5.122, 3.907], [5.487, 1.549, 5.742], [7.498, 1.336, 3.955], [7.917, 0.496, 6.787], [2.067, 4.588, 2.24], [2.639, 3.67, 0.011], [2.184, 1.704, 2.479], [6.882, 4.075, 4.61]]}}, "structure_relaxed_by_dft": {"cubic_cell_side_angstrom": 9.3, "positions_angstrom": {"C": [[1.257, 8.567, 4.422], [0.836, 8.675, 0.077], [4.816, 7.088, 6.166], [0.266, 5.307, 8.356], [9.137, 6.794, 1.486], [8.481, 3.318, 1.458], [6.648, 4.639, 0.407], [1.213, 7.362, 7.168], [8.999, 7.007, 3.735], [1.048, 8.671, 2.87], [5.915, 7.499, 2.786], [4.416, 7.667, 0.884], [5.561, 6.57, 3.903], [8.025, 6.054, 3.431], [3.645, 7.08, 6.951], [9.245, 0.511, 2.239], [0.351, 7.435, 2.558], [8.166, 7.34, 8.524], [5.53, 6.951, 0.23], [1.374, 5.511, 5.612], [6.706, 7.742, 8.942], [0.677, 8.678, 7.71], [0.408, 6.636, 6.046], [0.295, 7.489, 4.842], [2.236, 8.686, 0.744], [3.635, 8.048, 4.285], [5.968, 6.413, 6.541], [3.681, 8.764, 2.966], [7.706, 4.596, 1.4], [7.179, 6.568, 5.721], [3.579, 6.06, 8.038], [5.494, 5.533, 0.667], [4.873, 8.389, 2.101], [2.517, 6.34, 9.081], [2.338, 9.143, 2.219], [4.945, 5.958, 8.65], [5.86, 5.432, 7.577], [8.36, 5.91, 6.387], [2.53, 8.153, 5.09], [8.16, 5.796, 2.057], [0.165, 0.573, 0.702], [1.135, 6.531, 8.469], [9.084, 3.034, 2.809], [4.756, 7.404, 4.815], [6.869, 5.912, 4.397], [2.51, 7.618, 6.432], [8.236, 5.868, 7.905], [7.102, 4.886, 8.215], [0.141, 7.321, 0.129], [3.103, 7.525, 0.528]], "H": [[6.337, 7.779, 7.897], [0.596, 4.532, 7.676], [0.158, 4.882, 0.038], [3.832, 8.986, 8.13], [7.849, 2.482, 1.167], [3.977, 0.397, 3.422], [7.354, 7.633, 5.548], [6.638, 8.12, 3.322], [9.298, 3.29, 0.716], [2.089, 5.857, 4.882], [6.522, 7.027, 2.031], [1.923, 5.191, 6.489], [2.721, 0.195, 0.217], [4.836, 5.33, 1.505], [0.806, 1.433, 0.493], [8.514, 0.779, 0.233]], "N": [[8.502, 2.071, 7.404], [1.138, 0.479, 6.888], [6.216, 0.321, 6.701], [2.336, 5.185, 0.615], [1.261, 2.575, 5.518], [2.423, 3.005, 1.495], [0.5, 1.698, 2.94], [8.33, 4.483, 5.929], [8.539, 8.465, 7.616], [4.161, 0.572, 8.533], [3.836, 1.71, 6.181], [3.304, 2.222, 3.666], [6.368, 2.275, 8.389], [6.682, 9.104, 0.112], [8.346, 0.594, 5.18], [5.415, 1.911, 1.551], [5.79, 1.2, 4.089], [5.49, 3.904, 3.431], [7.801, 0.471, 2.52], [3.793, 4.302, 5.521], [0.715, 4.05, 3.224], [8.068, 2.952, 3.848], [4.185, 3.384, 8.59], [3.022, 5.526, 3.15], [6.31, 3.028, 5.886], [1.996, 2.686, 8.134]], "Si": [[5.655, 3.074, 0.312], [0.809, 2.09, 7.204], [6.254, 0.34, 1.664], [3.493, 1.896, 7.805], [4.947, 2.368, 3.118], [0.716, 0.831, 5.143], [0.407, 4.115, 4.932], [4.284, 4.55, 7.131], [3.015, 2.822, 5.192], [7.331, 3.293, 7.247], [5.837, 0.715, 8.301], [4.368, 5.108, 3.914], [5.487, 1.528, 5.74], [7.495, 1.309, 3.952], [7.907, 0.495, 6.798], [2.059, 4.611, 2.248], [2.632, 3.678, 0.026], [2.194, 1.704, 2.487], [6.883, 4.049, 4.577]]}}, "notes_on_the_results": {"known_limit": "A later test found that the cells of amorphous C₄₅N₂₃Si₁₇H₁₅ at 3.127 g/cm³ (a packing of 104) have partly unmixed. On average, C is 69% of the atoms in a cell's richer half and 14% in the other, where a random mix would give about 53% and 37%. The means over the cells may therefore depend on their size, and needn't be a uniform film's. "}, "run_times": ["melt and quenches on learned NEPs in LAMMPS, and an anneal on PET-MAD-S 1.6, 6 runs (111 to 114 atoms): 3,300 to 4,762 s each on 4 vCPUs (AMD EPYC, Intel Xeon).", "r²SCAN+rVV10 relaxation in VASP, 6 runs (111 to 114 atoms): 258 to 484 s each on 16 vCPUs (AMD EPYC, Intel Xeon).", "r²SCAN response to a field in VASP, 3 runs (111 to 114 atoms): 377 to 1,140 s each on 16 vCPUs (AMD EPYC, Intel Xeon).", "r²SCAN+rVV10 force constants in VASP, 3 runs (111 to 114 atoms): 444 to 512 s each on 16 vCPUs (AMD EPYC).", "r²SCAN+rVV10 elastic constants in VASP, 6 runs (111 to 114 atoms): 519 to 764 s each on 16 vCPUs (AMD EPYC, Intel Xeon).", "HSE06 levels in VASP, 4 runs (111 to 114 atoms): 53 to 99 s each on 16 vCPUs (AMD EPYC, Intel Xeon).", "r²SCAN optical spectrum in VASP, 4 runs (111 to 114 atoms): 208 to 672 s each on 16 vCPUs (AMD EPYC, Intel Xeon).", "r²SCAN response to a field in VASP, with no result: 2,629 s on 16 vCPUs (AMD EPYC)."]}